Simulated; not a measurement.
{"formula": "HfTiAg2", "space_group": "P4mm", "property": "electric field gradients and quadrupole couplings", "method": {"name": "r²SCAN", "program": "dft", "known_error": "In our tests on 74 crystals, none a known magnet or with a U, 83 quadrupole couplings lay typically 10% from the measured ones, but small ones can be far off, and in four salts with nearly degenerate d orbitals Fe's Mössbauer splittings were mostly 1.6 to 3 times too large."}, "notes": ["The gradients are for atoms at rest. Vzz is the tensor's principal value of largest size. A coupling is the size of eQVzz/h, for the isotope's tabulated quadrupole moment Q (Stone, IAEA, INDC(NDS)-0833, 2021). A site's number counts its element's sites in the structure's order.", "Spin–orbit coupling is left out, which can move the gradients at and beside Hf. In our tests it moved some heavy elements' by next to nothing, and Bi's in Bi₂Se₃ by over half.", "The gradients are those of the magnetic state, whose order, uneven filling of the orbitals or slight distortion can give a site a gradient or an asymmetry that the structure's symmetry forbids. Where it makes a site's atoms differ, the largest is given. An NQR line leaves out the hyperfine field of that order, which would split it."], "caution": "Some of these results are doubtful; see the notes after them.", "structure": {"cell": {"a": 3.36, "c": 6.436}, "sites": [["Hf", "1a", 0, 0, 0], ["Ti", "1b", 0.5, 0.5, 0.2709], ["Ag", "1a", 0, 0, 0.5018], ["Ag", "1b", 0.5, 0.5, 0.7425]], "relaxed_in": "r²SCAN", "starting_structure": "a calculated one from the Open Quantum Materials Database"}, "values": {"sites": {"Hf": {"Vzz_1e21_V_per_m2": 12.5, "asymmetry": 0.0, "isotope": "177Hf", "quadrupole_coupling_size_MHz": 1018, "highest_NQR_line_MHz": 218}, "Ti": {"Vzz_1e21_V_per_m2": 2.48, "asymmetry": 0.0, "Vzz_axis": "along c (towards a neighbouring Ag)", "isotope": "49Ti", "quadrupole_coupling_size_MHz": 14.8, "highest_NQR_line_MHz": 3.17}, "Ag1": {"Vzz_1e21_V_per_m2": -5.25, "asymmetry": 0.0}, "Ag2": {"Vzz_1e21_V_per_m2": -4.36, "asymmetry": 0.0}}}, "ground_state": {"method": "r²SCAN", "program": "dft", "energy_above_hull_meV_per_atom": 17, "magnetic_order": "antiferromagnetic"}, "notes_on_the_results": {"notes": ["At Hf, Ag1 and Ag2, a coarser mesh of k-points may change the gradient by up to a quarter, or by 0.04 × 10²¹ V/m² where it is small.", "The remaining notes are on the crystal's structure and ground state.", "Only some starts reach its moments, and DFT often gives such a metal moments that the real one lacks, so this one's may not be real."]}, "run_times": {"this_property": ["r²SCAN single point with electric field gradients, 2 runs (8 atoms, spin-polarised): 63 s (1,600 k-points) and 96 s (3,087 k-points) on 16 vCPUs (AMD EPYC)."]}}